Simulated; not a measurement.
{"formula": "KNaGeO3", "space_group": "Pna2_1", "property": "elastic stiffness", "method": {"name": "r²SCAN, from the stresses under strains of about 1% with the atoms relaxed, at 0 K", "program": "dft", "known_error": "In our tests of r²SCAN on semiconductors and insulators without moments, the bulk modulus was typically 6% from the measured one (167 crystals), and the shear modulus 4%, mostly too high (57)."}, "notes": ["The constants are the independent ones, in Voigt's notation, with x along a and y in the plane of a and b.", "The first three moduli are a polycrystal's, as Hill's means of Reuss's and Voigt's bounds, and they give the sound speeds and the Debye temperature. The hydrostatic bulk modulus is a single crystal's, in the limit of zero pressure. The minimum conductivity is Cahill's estimate of what vibrations alone would carry in the same solid fully disordered, at high temperature, and isn't the crystal's.", "An elastically stable crystal can still have unstable vibrations.", "The remaining notes are on the crystal's structure and ground state.", "The gap in r²SCAN is typically 20 to 30% too narrow, by our tests."], "values": {"bulk_modulus_GPa": 50.4, "shear_modulus_GPa": 26.8, "young_modulus_GPa": 68.2, "poisson_ratio": 0.27, "elastically_stable": true, "elastic_constants_GPa": {"C11": 70.5, "C12": 35.4, "C13": 34.3, "C22": 114, "C23": 30.9, "C33": 75.7, "C44": 30.2, "C55": 41.8, "C66": 16.9}, "density_g_per_cm3": 3.47, "hydrostatic_bulk_modulus_GPa": 49.6, "bulk_modulus_bounds_GPa": [49.6, 51.3], "shear_modulus_bounds_GPa": [25.1, 28.4], "universal_anisotropy_index": 0.69, "bulk_over_shear_modulus": 1.88, "young_moduli_along_x_y_z_GPa": [50.5, 93.3, 57.1], "linear_compressibilities_along_x_y_z_per_TPa": [8.37, 4.06, 7.76], "longitudinal_sound_speed_km_per_s": 4.98, "transverse_sound_speed_km_per_s": 2.78, "mean_sound_speed_km_per_s": 3.09, "debye_temperature_K": 377, "minimum_lattice_thermal_conductivity_W_per_m_K": 0.98}, "structure": {"cell": {"a": 6.89, "b": 10.643, "c": 4.765}, "sites": [["K", "4a", 0.1153, 0.2351, 0], ["Na", "4a", 0.1221, 0.9175, 0.0165], ["Ge", "4a", 0.1296, 0.5501, 0.9772], ["O", "4a", 0.0839, 0.531, 0.6031], ["O", "4a", 0.1341, 0.7078, 0.0444], ["O", "4a", 0.1633, 0.9614, 0.5352]], "relaxed_in": "r²SCAN", "starting_structure": "a calculated one from the Materials Project"}, "ground_state": {"method": "r²SCAN", "program": "dft", "energy_above_hull_meV_per_atom": 0, "magnetic_order": "none"}, "run_times": {"this_property": ["r²SCAN relaxation in a fixed cell for the elastic constants, 7 runs (24 atoms, 48 k-points): from 23 s (1 step) to 91 s (5 steps) on 4 vCPUs, summing to 7.0 min."]}}